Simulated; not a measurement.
{"material": "amorphous Si₀.₉Al₀.₁O₁.₄₂N₀.₃₅ on 4H-SiC", "family": "amorphous insulators on GaN and silicon carbide", "design": {"channel": "4H-SiC", "host": "Si", "guest": "Al", "share": 0.1, "nitrogen": 0.2}, "what": "one periodic stack of amorphous Si₀.₉Al₀.₁O₁.₄₂N₀.₃₅ and 4H-SiC(0001), with two interfaces", "formula": "Al4C120H24N16O66Si156", "method": "Quenched from the melt with the learned potential PET-MAD, and partly relaxed in r²SCAN with the channel's inner planes held. The barriers use this stack's line-up, HSE06 edges for the channel, and dielectric-dependent PBE0 edges for the vibrating glass. The channel is two mirrored halves, whose backs are capped with hydrogen and face each other across a gap.", "check_against_measurements": {"summary": "Barriers for holes were compared with 18 photoemission values from three groups, mostly of simple oxides on GaN. A change of insulator within one group's values was 0.63 eV off, against 1.03 eV for predicting no change, but among the metal oxides alone it was hardly better than predicting no change. Barriers for electrons failed the same check (1.6 eV off, no better than no change), and oxynitrides, the interface's own dipole and the other properties are unchecked.", "properties": {"barrier for holes": {"bar": "missed, with an error in a change of 0.63 eV, where 0.5 was allowed and predicting no change gives 1.03", "least_change_taken_as_resolved": "0.65 eV"}}, "failed": {"barrier for electrons": "an error in a change of 1.63 eV, against a bar of 0.50 and 1.60 for predicting no change"}}, "known_limit": "Against 12 measured cases on GaN and SiC, ten of this method's conduction edges were within about 0.8 eV, as often high as low. MgO's was about 3 eV too low, and that of an oxide of Al and Ti 1.5 eV too high. So a change in the barrier for electrons between insulators was no better than predicting none.", "caveats": ["By our own rule, a cell is partly crystallised if its cations' strongest Bragg peak is over half a perfect crystal's. Glassy ones have 0.15 to 0.4 of it, and some lie between.", "The hybrid's gaps of these glasses can miss those of real films by about 2 eV either way. Silica's is 9.9 eV against a measured 8.9 (Afanas'ev and Stesmans, 2000), and MgO's barriers on GaN are 2.3 eV for holes and 0.1 for electrons, against a measured 1.2 and 2.8 (Supardan and colleagues, 2019)."], "against_photoemission": "This very pair wasn't compared. In the check's SiO₂ on 4H-SiC, the insulator's conduction edge over the channel's valence edge is 0.13 eV above one group's measured value, and the barrier for holes is 0.88 eV above one group's measured value. Nitrogen moves the valence edge, and this design may miss by another amount.", "quench_ps": 13.8, "partly_crystallised": false, "strongest_bragg_peak_of_the_cations": 0.234, "barriers_ev": {"electrons": 2.723, "holes": 1.358}, "r2scan_gap_at_one_k_point_ev": 2.3, "largest_force_left_ev_angstrom": 0.057, "structure_from_learned_potential": {"lattice_angstrom": [[9.228, 5.328, 0.0], [-9.228, 5.328, 0.0], [0.0, 0.0, 44.916]], "sites_fractional": [["Si", 0.001, 0.5024, 0.6099], ["Si", 0.1693, 0.8419, 0.609], ["Si", 0.0056, 0.0064, 0.6085], ["Si", 0.1661, 0.3333, 0.6097], ["Si", 0.3276, 0.664, 0.6089], ["Si", 0.3305, 0.1706, 0.6128], ["Si", 0.5031, 0.5075, 0.6099], ["Si", 0.6696, 0.8395, 0.6062], ["Si", 0.4971, 0.016, 0.6119], ["Si", 0.6686, 0.3426, 0.6093], ["Si", 0.8414, 0.6801, 0.6112], ["Si", 0.8233, 0.1664, 0.6125], ["C", 0.1655, 0.671, 0.5955], ["C", 0.3332, 0.0071, 0.5955], ["C", 0.1683, 0.1713, 0.5955], ["C", 0.3348, 0.5018, 0.5952], ["C", 0.4996, 0.8399, 0.5998], ["C", 0.4994, 0.3384, 0.5971], ["C", 0.6712, 0.6738, 0.5963], ["C", 0.8346, 0.0061, 0.5968], ["C", 0.6655, 0.173, 0.5957], ["C", 0.8365, 0.5099, 0.5974], ["C", 0.0022, 0.839, 0.595], ["C", 0.9958, 0.3318, 0.597], ["Si", 0.166, 0.667, 0.5538], ["Si", 0.3337, 0.0021, 0.5541], ["Si", 0.1676, 0.1675, 0.5539], ["Si", 0.3331, 0.4993, 0.5537], ["Si", 0.4997, 0.8348, 0.5544], ["Si", 0.4989, 0.3332, 0.5546], ["Si", 0.6678, 0.6678, 0.5536], ["Si", 0.8337, 0.0016, 0.5538], ["Si", 0.6664, 0.1679, 0.5541], ["Si", 0.8343, 0.5021, 0.5544], ["Si", 0.0007, 0.8339, 0.5536], ["Si", 0.9986, 0.3324, 0.5546], ["C", 0.1667, 0.5, 0.5402], ["C", 0.3333, 0.8333, 0.5402], ["C", 0.1667, 1.0, 0.5402], ["C", 0.3333, 0.3333, 0.5402], ["C", 0.5, 0.6667, 0.5402], ["C", 0.5, 0.1667, 0.5402], ["C", 0.6667, 0.5, 0.5402], ["C", 0.8333, 0.8333, 0.5402], ["C", 0.6667, 1.0, 0.5402], ["C", 0.8333, 0.3333, 0.5402], ["C", 0.0, 0.6667, 0.5402], ["C", 0.0, 0.1667, 0.5402], ["Si", 0.1667, 0.5, 0.498], ["Si", 0.3333, 0.8333, 0.498], ["Si", 0.1667, 1.0, 0.498], ["Si", 0.3333, 0.3333, 0.498], ["Si", 0.5, 0.6667, 0.498], ["Si", 0.5, 0.1667, 0.498], ["Si", 0.6667, 0.5, 0.498], ["Si", 0.8333, 0.8333, 0.498], ["Si", 0.6667, 1.0, 0.498], ["Si", 0.8333, 0.3333, 0.498], ["Si", 0.0, 0.6667, 0.498], ["Si", 0.0, 0.1667, 0.498], ["C", 0.1667, 0.6667, 0.484], ["C", 0.3333, 0.0, 0.484], ["C", 0.1667, 0.1667, 0.484], ["C", 0.3333, 0.5, 0.484], ["C", 0.5, 0.8333, 0.484], ["C", 0.5, 0.3333, 0.484], ["C", 0.6667, 0.6667, 0.484], ["C", 0.8333, 0.0, 0.484], ["C", 0.6667, 0.1667, 0.484], ["C", 0.8333, 0.5, 0.484], ["C", 0.0, 0.8333, 0.484], ["C", 0.0, 0.3333, 0.484], ["Si", 0.1667, 0.6667, 0.4419], ["Si", 0.3333, 0.0, 0.4419], ["Si", 0.1667, 0.1667, 0.4419], ["Si", 0.3333, 0.5, 0.4419], ["Si", 0.5, 0.8333, 0.4419], ["Si", 0.5, 0.3333, 0.4419], ["Si", 0.6667, 0.6667, 0.4419], ["Si", 0.8333, 0.0, 0.4419], ["Si", 0.6667, 0.1667, 0.4419], ["Si", 0.8333, 0.5, 0.4419], ["Si", 0.0, 0.8333, 0.4419], ["Si", 0.0, 0.3333, 0.4419], ["C", 1.0, 0.5, 0.4281], ["C", 0.1667, 0.8333, 0.4281], ["C", 0.0, 0.0, 0.4281], ["C", 0.1667, 0.3333, 0.4281], ["C", 0.3333, 0.6667, 0.4281], ["C", 0.3333, 0.1667, 0.4281], ["C", 0.5, 0.5, 0.4281], ["C", 0.6667, 0.8333, 0.4281], ["C", 0.5, 1.0, 0.4281], ["C", 0.6667, 0.3333, 0.4281], ["C", 0.8333, 0.6667, 0.4281], ["C", 0.8333, 0.1667, 0.4281], ["Si", 1.0, 0.5, 0.3859], ["Si", 0.1667, 0.8333, 0.3859], ["Si", 0.0, 0.0, 0.3859], ["Si", 0.1667, 0.3333, 0.3859], ["Si", 0.3333, 0.6667, 0.3859], ["Si", 0.3333, 0.1667, 0.3859], ["Si", 0.5, 0.5, 0.3859], ["Si", 0.6667, 0.8333, 0.3859], ["Si", 0.5, 1.0, 0.3859], ["Si", 0.6667, 0.3333, 0.3859], ["Si", 0.8333, 0.6667, 0.3859], ["Si", 0.8333, 0.1667, 0.3859], ["C", 0.1667, 0.6667, 0.3719], ["C", 0.3333, 0.0, 0.3719], ["C", 0.1667, 0.1667, 0.3719], ["C", 0.3333, 0.5, 0.3719], ["C", 0.5, 0.8333, 0.3719], ["C", 0.5, 0.3333, 0.3719], ["C", 0.6667, 0.6667, 0.3719], ["C", 0.8333, 0.0, 0.3719], ["C", 0.6667, 0.1667, 0.3719], ["C", 0.8333, 0.5, 0.3719], ["C", 0.0, 0.8333, 0.3719], ["C", 0.0, 0.3333, 0.3719], ["H", 0.1667, 0.6667, 0.348], ["H", 0.3333, 0.0, 0.348], ["H", 0.1667, 0.1667, 0.348], ["H", 0.3333, 0.5, 0.348], ["H", 0.5, 0.8333, 0.348], ["H", 0.5, 0.3333, 0.348], ["H", 0.6667, 0.6667, 0.348], ["H", 0.8333, 0.0, 0.348], ["H", 0.6667, 0.1667, 0.348], ["H", 0.8333, 0.5, 0.348], ["H", 0.0, 0.8333, 0.348], ["H", 0.0, 0.3333, 0.348], ["Si", 0.9991, 0.4961, 0.0004], ["Si", 0.1694, 0.8267, 0.9987], ["Si", 0.0008, 0.9945, 0.9989], ["Si", 0.1676, 0.3352, 0.9982], ["Si", 0.3313, 0.6648, 0.0025], ["Si", 0.3322, 0.17, 0.0008], ["Si", 0.5004, 0.4998, 0.0015], ["Si", 0.6594, 0.8293, 0.9965], ["Si", 0.5002, 0.009, 0.0017], ["Si", 0.6689, 0.3349, 0.0011], ["Si", 0.829, 0.6646, 0.9999], ["Si", 0.8354, 0.1643, 0.9995], ["C", 0.1649, 0.6636, 0.0153], ["C", 0.3291, 0.0001, 0.0141], ["C", 0.1638, 0.1662, 0.013], ["C", 0.3344, 0.4985, 0.0145], ["C", 0.5006, 0.8377, 0.0129], ["C", 0.5013, 0.3348, 0.0151], ["C", 0.6642, 0.6682, 0.0135], ["C", 0.8308, 0.9936, 0.0119], ["C", 0.6718, 0.1694, 0.0148], ["C", 0.8337, 0.5013, 0.0138], ["C", 0.001, 0.8287, 0.0126], ["C", 0.0009, 0.3301, 0.0138], ["Si", 0.166, 0.6663, 0.0565], ["Si", 0.3319, 0.9997, 0.0561], ["Si", 0.1657, 0.1666, 0.0556], ["Si", 0.3332, 0.499, 0.0564], ["Si", 0.5011, 0.8347, 0.0557], ["Si", 0.5002, 0.3338, 0.0567], ["Si", 0.666, 0.6674, 0.056], ["Si", 0.8325, 0.9984, 0.0551], ["Si", 0.6682, 0.1674, 0.0564], ["Si", 0.8335, 0.5004, 0.056], ["Si", 0.0006, 0.8324, 0.0555], ["Si", 0.0005, 0.3325, 0.0558], ["C", 0.1667, 0.5, 0.07], ["C", 0.3333, 0.8333, 0.07], ["C", 0.1667, 1.0, 0.07], ["C", 0.3333, 0.3333, 0.07], ["C", 0.5, 0.6667, 0.07], ["C", 0.5, 0.1667, 0.07], ["C", 0.6667, 0.5, 0.07], ["C", 0.8333, 0.8333, 0.07], ["C", 0.6667, 1.0, 0.07], ["C", 0.8333, 0.3333, 0.07], ["C", 0.0, 0.6667, 0.07], ["C", 0.0, 0.1667, 0.07], ["Si", 0.1667, 0.5, 0.1121], ["Si", 0.3333, 0.8333, 0.1121], ["Si", 0.1667, 1.0, 0.1121], ["Si", 0.3333, 0.3333, 0.1121], ["Si", 0.5, 0.6667, 0.1121], ["Si", 0.5, 0.1667, 0.1121], ["Si", 0.6667, 0.5, 0.1121], ["Si", 0.8333, 0.8333, 0.1121], ["Si", 0.6667, 1.0, 0.1121], ["Si", 0.8333, 0.3333, 0.1121], ["Si", 0.0, 0.6667, 0.1121], ["Si", 0.0, 0.1667, 0.1121], ["C", 0.1667, 0.6667, 0.1262], ["C", 0.3333, 0.0, 0.1262], ["C", 0.1667, 0.1667, 0.1262], ["C", 0.3333, 0.5, 0.1262], ["C", 0.5, 0.8333, 0.1262], ["C", 0.5, 0.3333, 0.1262], ["C", 0.6667, 0.6667, 0.1262], ["C", 0.8333, 0.0, 0.1262], ["C", 0.6667, 0.1667, 0.1262], ["C", 0.8333, 0.5, 0.1262], ["C", 0.0, 0.8333, 0.1262], ["C", 0.0, 0.3333, 0.1262], ["Si", 0.1667, 0.6667, 0.1682], ["Si", 0.3333, 0.0, 0.1682], ["Si", 0.1667, 0.1667, 0.1682], ["Si", 0.3333, 0.5, 0.1682], ["Si", 0.5, 0.8333, 0.1682], ["Si", 0.5, 0.3333, 0.1682], ["Si", 0.6667, 0.6667, 0.1682], ["Si", 0.8333, 0.0, 0.1682], ["Si", 0.6667, 0.1667, 0.1682], ["Si", 0.8333, 0.5, 0.1682], ["Si", 0.0, 0.8333, 0.1682], ["Si", 0.0, 0.3333, 0.1682], ["C", 1.0, 0.5, 0.1821], ["C", 0.1667, 0.8333, 0.1821], ["C", 0.0, 0.0, 0.1821], ["C", 0.1667, 0.3333, 0.1821], ["C", 0.3333, 0.6667, 0.1821], ["C", 0.3333, 0.1667, 0.1821], ["C", 0.5, 0.5, 0.1821], ["C", 0.6667, 0.8333, 0.1821], ["C", 0.5, 1.0, 0.1821], ["C", 0.6667, 0.3333, 0.1821], ["C", 0.8333, 0.6667, 0.1821], ["C", 0.8333, 0.1667, 0.1821], ["Si", 1.0, 0.5, 0.2242], ["Si", 0.1667, 0.8333, 0.2242], ["Si", 0.0, 0.0, 0.2242], ["Si", 0.1667, 0.3333, 0.2242], ["Si", 0.3333, 0.6667, 0.2242], ["Si", 0.3333, 0.1667, 0.2242], ["Si", 0.5, 0.5, 0.2242], ["Si", 0.6667, 0.8333, 0.2242], ["Si", 0.5, 1.0, 0.2242], ["Si", 0.6667, 0.3333, 0.2242], ["Si", 0.8333, 0.6667, 0.2242], ["Si", 0.8333, 0.1667, 0.2242], ["C", 0.1667, 0.6667, 0.2383], ["C", 0.3333, 0.0, 0.2383], ["C", 0.1667, 0.1667, 0.2383], ["C", 0.3333, 0.5, 0.2383], ["C", 0.5, 0.8333, 0.2383], ["C", 0.5, 0.3333, 0.2383], ["C", 0.6667, 0.6667, 0.2383], ["C", 0.8333, 0.0, 0.2383], ["C", 0.6667, 0.1667, 0.2383], ["C", 0.8333, 0.5, 0.2383], ["C", 0.0, 0.8333, 0.2383], ["C", 0.0, 0.3333, 0.2383], ["H", 0.1667, 0.6667, 0.2621], ["H", 0.3333, 0.0, 0.2621], ["H", 0.1667, 0.1667, 0.2621], ["H", 0.3333, 0.5, 0.2621], ["H", 0.5, 0.8333, 0.2621], ["H", 0.5, 0.3333, 0.2621], ["H", 0.6667, 0.6667, 0.2621], ["H", 0.8333, 0.0, 0.2621], ["H", 0.6667, 0.1667, 0.2621], ["H", 0.8333, 0.5, 0.2621], ["H", 0.0, 0.8333, 0.2621], ["H", 0.0, 0.3333, 0.2621], ["O", 0.9642, 0.6536, 0.7742], ["N", 0.3563, 0.2019, 0.9627], ["O", 0.5324, 0.5365, 0.6454], ["O", 0.1701, 0.5142, 0.6943], ["Si", 0.4026, 0.597, 0.8312], ["N", 0.7724, 0.4706, 0.7338], ["Si", 0.1604, 0.4905, 0.6595], ["Si", 0.8981, 0.8643, 0.6657], ["O", 0.4297, 0.5121, 0.8041], ["O", 0.9795, 0.8221, 0.9129], ["O", 0.5089, 0.1833, 0.9163], ["N", 0.7684, 0.138, 0.6501], ["O", 0.2341, 0.0216, 0.8315], ["O", 0.1327, 0.1698, 0.8036], ["Si", 0.9932, 0.9702, 0.9273], ["O", 0.5021, 0.5001, 0.9611], ["Si", 0.2434, 0.2546, 0.6698], ["Si", 0.6989, 0.5838, 0.7351], ["N", 0.4872, 0.0568, 0.649], ["N", 0.9646, 0.9042, 0.701], ["O", 0.2763, 0.0561, 0.8877], ["O", 0.3834, 0.4037, 0.6896], ["O", 0.8091, 0.7426, 0.7489], ["Si", 0.0231, 0.6534, 0.8554], ["Si", 0.8769, 0.8423, 0.838], ["O", 0.0721, 0.3745, 0.792], ["O", 0.0065, 0.9752, 0.963], ["Si", 0.256, 0.1952, 0.8928], ["Al", 0.3337, 0.292, 0.7246], ["Si", 0.5198, 0.9431, 0.8315], ["O", 0.9898, 0.0021, 0.8498], ["N", 0.168, 0.1913, 0.7035], ["O", 0.5646, 0.5201, 0.7571], ["Si", 0.1741, 0.623, 0.72], ["N", 0.3081, 0.1615, 0.6506], ["O", 0.7957, 0.6567, 0.9637], ["Si", 0.7476, 0.0156, 0.6777], ["O", 0.4588, 0.5537, 0.86], ["O", 0.3393, 0.8343, 0.6786], ["Si", 0.4444, 0.8043, 0.6985], ["Si", 0.948, 0.796, 0.771], ["O", 0.8394, 0.1559, 0.9632], ["N", 0.4513, 0.9862, 0.8614], ["O", 0.8596, 0.9958, 0.9192], ["O", 0.1854, 0.8078, 0.9624], ["O", 0.9182, 0.839, 0.8034], ["O", 0.2992, 0.6274, 0.6437], ["Si", 0.0034, 0.081, 0.7164], ["O", 0.0231, 0.5741, 0.8253], ["O", 0.3236, 0.6583, 0.9669], ["O", 0.501, 0.0463, 0.9666], ["O", 0.9988, 0.1285, 0.7512], ["Si", 0.2608, 0.7291, 0.9431], ["N", 0.945, 0.3188, 0.8475], ["Al", 0.0805, 0.4297, 0.9381], ["O", 0.4642, 0.7726, 0.8249], ["Si", 0.1486, 0.1118, 0.8352], ["Si", 0.3345, 0.3393, 0.9474], ["O", 0.7248, 0.2675, 0.8107], ["O", 0.6828, 0.3464, 0.6456], ["O", 0.0879, 0.9172, 0.7518], ["Si", 0.8847, 0.3583, 0.8816], ["O", 0.8666, 0.1241, 0.7995], ["O", 0.2513, 0.9842, 0.7002], ["O", 0.486, 0.2762, 0.7225], ["Si", 0.9508, 0.5683, 0.7432], ["O", 0.6523, 0.3255, 0.9649], ["O", 0.627, 0.1924, 0.7563], ["O", 0.3621, 0.3428, 0.9117], ["O", 0.6762, 0.2296, 0.6972], ["N", 0.6994, 0.6246, 0.9081], ["N", 0.6355, 0.7972, 0.9565], ["N", 0.0634, 0.699, 0.7164], ["N", 0.1895, 0.3515, 0.9596], ["O", 0.1734, 0.5997, 0.9203], ["O", 0.2312, 0.5315, 0.8364], ["O", 0.8571, 0.714, 0.6477], ["Si", 0.0248, 0.2044, 0.7839], ["O", 0.4977, 0.2921, 0.7931], ["Si", 0.6395, 0.2896, 0.7275], ["O", 0.7147, 0.2639, 0.8766], ["O", 0.1768, 0.8635, 0.6449], ["Si", 0.5049, 0.1871, 0.9508], ["Si", 0.8377, 0.1337, 0.9272], ["O", 0.2287, 0.2392, 0.8599], ["Si", 0.8689, 0.6635, 0.8972], ["N", 0.17, 0.339, 0.6484], ["Al", 0.5712, 0.1092, 0.8902], ["Si", 0.5186, 0.5609, 0.6804], ["Si", 0.6493, 0.1971, 0.6621], ["Si", 0.2858, 0.9632, 0.8603], ["O", 0.6915, 0.0336, 0.8408], ["O", 0.8808, 0.1011, 0.6997], ["O", 0.7459, 0.8743, 0.6611], ["Si", 0.0705, 0.4469, 0.8239], ["O", 0.9098, 0.7236, 0.8577], ["O", 0.6573, 0.5993, 0.7009], ["O", 0.5619, 0.7788, 0.8989], ["N", 0.9292, 0.5443, 0.8852], ["O", 0.3032, 0.3258, 0.7604], ["O", 0.3445, 0.7323, 0.7287], ["Si", 0.4462, 0.4071, 0.7808], ["Al", 0.6094, 0.6775, 0.8779], ["Si", 0.5778, 0.193, 0.7907], ["O", 0.4927, 0.0234, 0.8022], ["O", 0.6036, 0.9494, 0.6985], ["Si", 0.3138, 0.9721, 0.667], ["O", 0.1758, 0.7902, 0.8631], ["N", 0.9399, 0.2982, 0.9118], ["Si", 0.6621, 0.6505, 0.9445], ["O", 0.7168, 0.7806, 0.8479], ["O", 0.1216, 0.1215, 0.9154], ["O", 0.0591, 0.5022, 0.744], ["O", 0.018, 0.4922, 0.6461], ["O", 0.4776, 0.6821, 0.6864], ["Si", 0.5652, 0.8627, 0.9274], ["O", 0.6615, 0.0431, 0.9178], ["Si", 0.0977, 0.8735, 0.7162], ["O", 0.997, 0.483, 0.9651], ["O", 0.4089, 0.8541, 0.9283], ["O", 0.0044, 0.0021, 0.6445], ["Si", 0.8062, 0.1871, 0.8258]]}, "structure_after_r2scan": {"lattice_angstrom": [[9.228, 5.328, 0.0], [-9.228, 5.328, 0.0], [0.0, 0.0, 44.916]], "sites_fractional": [["Si", 0.0006, 0.4992, 0.61], ["Si", 0.1688, 0.8379, 0.6089], ["Si", 0.0042, 0.0027, 0.6085], ["Si", 0.1651, 0.3302, 0.6097], ["Si", 0.3274, 0.6608, 0.6092], ["Si", 0.3297, 0.1675, 0.6128], ["Si", 0.5028, 0.5044, 0.6099], ["Si", 0.671, 0.8368, 0.6087], ["Si", 0.4952, 0.0106, 0.612], ["Si", 0.6675, 0.3386, 0.6096], ["Si", 0.8401, 0.6752, 0.6109], ["Si", 0.822, 0.1624, 0.6121], ["C", 0.1654, 0.6681, 0.5955], ["C", 0.3323, 0.0038, 0.5954], ["C", 0.167, 0.1681, 0.5955], ["C", 0.3345, 0.4992, 0.5953], ["C", 0.5, 0.8365, 0.6002], ["C", 0.4995, 0.3359, 0.5971], ["C", 0.6705, 0.6712, 0.5966], ["C", 0.8338, 0.0027, 0.5968], ["C", 0.6642, 0.1697, 0.5957], ["C", 0.8358, 0.5058, 0.5974], ["C", 0.0019, 0.8359, 0.595], ["C", 0.9952, 0.3293, 0.5968], ["Si", 0.166, 0.6666, 0.554], ["Si", 0.3336, 0.0016, 0.5542], ["Si", 0.1673, 0.167, 0.554], ["Si", 0.3332, 0.4989, 0.5539], ["Si", 0.5002, 0.8341, 0.5547], ["Si", 0.4989, 0.3328, 0.5547], ["Si", 0.6677, 0.6678, 0.5539], ["Si", 0.8334, 0.0008, 0.554], ["Si", 0.6659, 0.1672, 0.5542], ["Si", 0.8342, 0.5015, 0.5545], ["Si", 0.0006, 0.8334, 0.5537], ["Si", 0.9984, 0.3317, 0.5546], ["C", 0.1667, 0.5, 0.5402], ["C", 0.3333, 0.8333, 0.5402], ["C", 0.1667, 1.0, 0.5402], ["C", 0.3333, 0.3333, 0.5402], ["C", 0.5, 0.6667, 0.5402], ["C", 0.5, 0.1667, 0.5402], ["C", 0.6667, 0.5, 0.5402], ["C", 0.8333, 0.8333, 0.5402], ["C", 0.6667, 1.0, 0.5402], ["C", 0.8333, 0.3333, 0.5402], ["C", 0.0, 0.6667, 0.5402], ["C", 0.0, 0.1667, 0.5402], ["Si", 0.1667, 0.5, 0.498], ["Si", 0.3333, 0.8333, 0.498], ["Si", 0.1667, 1.0, 0.498], ["Si", 0.3333, 0.3333, 0.498], ["Si", 0.5, 0.6667, 0.498], ["Si", 0.5, 0.1667, 0.498], ["Si", 0.6667, 0.5, 0.498], ["Si", 0.8333, 0.8333, 0.498], ["Si", 0.6667, 1.0, 0.498], ["Si", 0.8333, 0.3333, 0.498], ["Si", 0.0, 0.6667, 0.498], ["Si", 0.0, 0.1667, 0.498], ["C", 0.1667, 0.6667, 0.484], ["C", 0.3333, 0.0, 0.484], ["C", 0.1667, 0.1667, 0.484], ["C", 0.3333, 0.5, 0.484], ["C", 0.5, 0.8333, 0.484], ["C", 0.5, 0.3333, 0.484], ["C", 0.6667, 0.6667, 0.484], ["C", 0.8333, 0.0, 0.484], ["C", 0.6667, 0.1667, 0.484], ["C", 0.8333, 0.5, 0.484], ["C", 0.0, 0.8333, 0.484], ["C", 0.0, 0.3333, 0.484], ["Si", 0.1667, 0.6667, 0.4419], ["Si", 0.3333, 0.0, 0.4419], ["Si", 0.1667, 0.1667, 0.4419], ["Si", 0.3333, 0.5, 0.4419], ["Si", 0.5, 0.8333, 0.4419], ["Si", 0.5, 0.3333, 0.4419], ["Si", 0.6667, 0.6667, 0.4419], ["Si", 0.8333, 0.0, 0.4419], ["Si", 0.6667, 0.1667, 0.4419], ["Si", 0.8333, 0.5, 0.4419], ["Si", 0.0, 0.8333, 0.4419], ["Si", 0.0, 0.3333, 0.4419], ["C", 1.0, 0.5, 0.4281], ["C", 0.1667, 0.8333, 0.4281], ["C", 0.0, 0.0, 0.4281], ["C", 0.1667, 0.3333, 0.4281], ["C", 0.3333, 0.6667, 0.4281], ["C", 0.3333, 0.1667, 0.4281], ["C", 0.5, 0.5, 0.4281], ["C", 0.6667, 0.8333, 0.4281], ["C", 0.5, 1.0, 0.4281], ["C", 0.6667, 0.3333, 0.4281], ["C", 0.8333, 0.6667, 0.4281], ["C", 0.8333, 0.1667, 0.4281], ["Si", 1.0, 0.5, 0.3859], ["Si", 0.1667, 0.8333, 0.3859], ["Si", 0.0, 0.0, 0.3859], ["Si", 0.1667, 0.3333, 0.3859], ["Si", 0.3333, 0.6667, 0.3859], ["Si", 0.3333, 0.1667, 0.3859], ["Si", 0.5, 0.5, 0.3859], ["Si", 0.6667, 0.8333, 0.3859], ["Si", 0.5, 1.0, 0.3859], ["Si", 0.6667, 0.3333, 0.3859], ["Si", 0.8333, 0.6667, 0.3859], ["Si", 0.8333, 0.1667, 0.3859], ["C", 0.1667, 0.6667, 0.3719], ["C", 0.3333, 0.0, 0.3719], ["C", 0.1667, 0.1667, 0.3719], ["C", 0.3333, 0.5, 0.3719], ["C", 0.5, 0.8333, 0.3719], ["C", 0.5, 0.3333, 0.3719], ["C", 0.6667, 0.6667, 0.3719], ["C", 0.8333, 0.0, 0.3719], ["C", 0.6667, 0.1667, 0.3719], ["C", 0.8333, 0.5, 0.3719], ["C", 0.0, 0.8333, 0.3719], ["C", 0.0, 0.3333, 0.3719], ["H", 0.1667, 0.6667, 0.348], ["H", 0.3333, 0.0, 0.348], ["H", 0.1667, 0.1667, 0.348], ["H", 0.3333, 0.5, 0.348], ["H", 0.5, 0.8333, 0.348], ["H", 0.5, 0.3333, 0.348], ["H", 0.6667, 0.6667, 0.348], ["H", 0.8333, 0.0, 0.348], ["H", 0.6667, 0.1667, 0.348], ["H", 0.8333, 0.5, 0.348], ["H", 0.0, 0.8333, 0.348], ["H", 0.0, 0.3333, 0.348], ["Si", 0.9978, 0.4925, 0.0003], ["Si", 0.1682, 0.8236, 0.9988], ["Si", 0.0007, 0.9919, 0.9987], ["Si", 0.1672, 0.3324, 0.9981], ["Si", 0.3305, 0.6625, 0.0025], ["Si", 0.332, 0.1666, 0.0007], ["Si", 0.4994, 0.4967, 0.0013], ["Si", 0.6593, 0.8262, 0.9968], ["Si", 0.4995, 0.0055, 0.0017], ["Si", 0.668, 0.332, 0.0012], ["Si", 0.8282, 0.6619, 0.0001], ["Si", 0.8336, 0.1605, 0.9994], ["C", 0.1637, 0.6604, 0.0153], ["C", 0.3284, 0.9969, 0.0141], ["C", 0.1636, 0.1636, 0.0129], ["C", 0.3338, 0.4965, 0.0143], ["C", 0.4997, 0.8349, 0.013], ["C", 0.5005, 0.3322, 0.0151], ["C", 0.6632, 0.6649, 0.0138], ["C", 0.8312, 0.9916, 0.0119], ["C", 0.6709, 0.1665, 0.0148], ["C", 0.8331, 0.4988, 0.0137], ["C", 0.0003, 0.8264, 0.0127], ["C", 0.9996, 0.3268, 0.0137], ["Si", 0.1656, 0.6657, 0.0564], ["Si", 0.3316, 0.9991, 0.056], ["Si", 0.1657, 0.1661, 0.0555], ["Si", 0.3331, 0.4987, 0.0562], ["Si", 0.5009, 0.8343, 0.0557], ["Si", 0.5001, 0.3335, 0.0565], ["Si", 0.6657, 0.6667, 0.056], ["Si", 0.8326, 0.9979, 0.055], ["Si", 0.6681, 0.167, 0.0563], ["Si", 0.8334, 0.4999, 0.0559], ["Si", 0.0004, 0.8318, 0.0554], ["Si", 0.0002, 0.3317, 0.0557], ["C", 0.1667, 0.5, 0.07], ["C", 0.3333, 0.8333, 0.07], ["C", 0.1667, 1.0, 0.07], ["C", 0.3333, 0.3333, 0.07], ["C", 0.5, 0.6667, 0.07], ["C", 0.5, 0.1667, 0.07], ["C", 0.6667, 0.5, 0.07], ["C", 0.8333, 0.8333, 0.07], ["C", 0.6667, 1.0, 0.07], ["C", 0.8333, 0.3333, 0.07], ["C", 0.0, 0.6667, 0.07], ["C", 0.0, 0.1667, 0.07], ["Si", 0.1667, 0.5, 0.1121], ["Si", 0.3333, 0.8333, 0.1121], ["Si", 0.1667, 1.0, 0.1121], ["Si", 0.3333, 0.3333, 0.1121], ["Si", 0.5, 0.6667, 0.1121], ["Si", 0.5, 0.1667, 0.1121], ["Si", 0.6667, 0.5, 0.1121], ["Si", 0.8333, 0.8333, 0.1121], ["Si", 0.6667, 1.0, 0.1121], ["Si", 0.8333, 0.3333, 0.1121], ["Si", 0.0, 0.6667, 0.1121], ["Si", 0.0, 0.1667, 0.1121], ["C", 0.1667, 0.6667, 0.1262], ["C", 0.3333, 0.0, 0.1262], ["C", 0.1667, 0.1667, 0.1262], ["C", 0.3333, 0.5, 0.1262], ["C", 0.5, 0.8333, 0.1262], ["C", 0.5, 0.3333, 0.1262], ["C", 0.6667, 0.6667, 0.1262], ["C", 0.8333, 0.0, 0.1262], ["C", 0.6667, 0.1667, 0.1262], ["C", 0.8333, 0.5, 0.1262], ["C", 0.0, 0.8333, 0.1262], ["C", 0.0, 0.3333, 0.1262], ["Si", 0.1667, 0.6667, 0.1682], ["Si", 0.3333, 0.0, 0.1682], ["Si", 0.1667, 0.1667, 0.1682], ["Si", 0.3333, 0.5, 0.1682], ["Si", 0.5, 0.8333, 0.1682], ["Si", 0.5, 0.3333, 0.1682], ["Si", 0.6667, 0.6667, 0.1682], ["Si", 0.8333, 0.0, 0.1682], ["Si", 0.6667, 0.1667, 0.1682], ["Si", 0.8333, 0.5, 0.1682], ["Si", 0.0, 0.8333, 0.1682], ["Si", 0.0, 0.3333, 0.1682], ["C", 1.0, 0.5, 0.1821], ["C", 0.1667, 0.8333, 0.1821], ["C", 0.0, 0.0, 0.1821], ["C", 0.1667, 0.3333, 0.1821], ["C", 0.3333, 0.6667, 0.1821], ["C", 0.3333, 0.1667, 0.1821], ["C", 0.5, 0.5, 0.1821], ["C", 0.6667, 0.8333, 0.1821], ["C", 0.5, 1.0, 0.1821], ["C", 0.6667, 0.3333, 0.1821], ["C", 0.8333, 0.6667, 0.1821], ["C", 0.8333, 0.1667, 0.1821], ["Si", 1.0, 0.5, 0.2242], ["Si", 0.1667, 0.8333, 0.2242], ["Si", 0.0, 0.0, 0.2242], ["Si", 0.1667, 0.3333, 0.2242], ["Si", 0.3333, 0.6667, 0.2242], ["Si", 0.3333, 0.1667, 0.2242], ["Si", 0.5, 0.5, 0.2242], ["Si", 0.6667, 0.8333, 0.2242], ["Si", 0.5, 1.0, 0.2242], ["Si", 0.6667, 0.3333, 0.2242], ["Si", 0.8333, 0.6667, 0.2242], ["Si", 0.8333, 0.1667, 0.2242], ["C", 0.1667, 0.6667, 0.2383], ["C", 0.3333, 0.0, 0.2383], ["C", 0.1667, 0.1667, 0.2383], ["C", 0.3333, 0.5, 0.2383], ["C", 0.5, 0.8333, 0.2383], ["C", 0.5, 0.3333, 0.2383], ["C", 0.6667, 0.6667, 0.2383], ["C", 0.8333, 0.0, 0.2383], ["C", 0.6667, 0.1667, 0.2383], ["C", 0.8333, 0.5, 0.2383], ["C", 0.0, 0.8333, 0.2383], ["C", 0.0, 0.3333, 0.2383], ["H", 0.1667, 0.6667, 0.2621], ["H", 0.3333, 0.0, 0.2621], ["H", 0.1667, 0.1667, 0.2621], ["H", 0.3333, 0.5, 0.2621], ["H", 0.5, 0.8333, 0.2621], ["H", 0.5, 0.3333, 0.2621], ["H", 0.6667, 0.6667, 0.2621], ["H", 0.8333, 0.0, 0.2621], ["H", 0.6667, 0.1667, 0.2621], ["H", 0.8333, 0.5, 0.2621], ["H", 0.0, 0.8333, 0.2621], ["H", 0.0, 0.3333, 0.2621], ["O", 0.9589, 0.6392, 0.7749], ["N", 0.3569, 0.1974, 0.9625], ["O", 0.5289, 0.5294, 0.6457], ["O", 0.1664, 0.5043, 0.6946], ["Si", 0.4035, 0.5803, 0.8312], ["N", 0.767, 0.4537, 0.7348], ["Si", 0.1576, 0.4845, 0.6597], ["Si", 0.8942, 0.8544, 0.6651], ["O", 0.423, 0.4918, 0.8037], ["O", 0.9797, 0.8123, 0.9128], ["O", 0.5143, 0.178, 0.9162], ["N", 0.7633, 0.1284, 0.6496], ["O", 0.236, 0.0067, 0.8312], ["O", 0.1293, 0.1495, 0.8029], ["Si", 0.9942, 0.9612, 0.9271], ["O", 0.5007, 0.4951, 0.9609], ["Si", 0.2393, 0.2468, 0.6696], ["Si", 0.693, 0.5662, 0.7352], ["N", 0.4834, 0.0492, 0.6494], ["N", 0.9569, 0.89, 0.7007], ["O", 0.2832, 0.0483, 0.8874], ["O", 0.3797, 0.391, 0.6901], ["O", 0.802, 0.7249, 0.7491], ["Si", 0.0224, 0.6401, 0.8555], ["Si", 0.8758, 0.8311, 0.8385], ["O", 0.0781, 0.3619, 0.7925], ["O", 0.0095, 0.9714, 0.9629], ["Si", 0.2586, 0.1852, 0.8921], ["Al", 0.3294, 0.2732, 0.7241], ["Si", 0.5205, 0.9277, 0.8315], ["O", 0.994, 0.9894, 0.8499], ["N", 0.163, 0.1788, 0.7029], ["O", 0.5556, 0.5025, 0.7564], ["Si", 0.1699, 0.6104, 0.7208], ["N", 0.3058, 0.1571, 0.6502], ["O", 0.7945, 0.653, 0.9641], ["Si", 0.7427, 0.0052, 0.6768], ["O", 0.4674, 0.5384, 0.8589], ["O", 0.3395, 0.8246, 0.6795], ["Si", 0.4422, 0.7915, 0.6994], ["Si", 0.9408, 0.7803, 0.7712], ["O", 0.8324, 0.1455, 0.963], ["N", 0.4511, 0.969, 0.8616], ["O", 0.8597, 0.9859, 0.9194], ["O", 0.183, 0.8027, 0.9624], ["O", 0.9088, 0.8231, 0.8036], ["O", 0.2964, 0.6219, 0.6441], ["Si", 0.999, 0.0681, 0.7159], ["O", 0.0304, 0.564, 0.8255], ["O", 0.3207, 0.6539, 0.9668], ["O", 0.501, 0.0421, 0.9665], ["O", 0.9948, 0.1156, 0.7506], ["Si", 0.257, 0.7235, 0.9429], ["N", 0.9443, 0.306, 0.8473], ["Al", 0.0772, 0.4225, 0.9378], ["O", 0.4655, 0.7563, 0.825], ["Si", 0.1509, 0.0973, 0.8346], ["Si", 0.3321, 0.3318, 0.9469], ["O", 0.723, 0.2534, 0.8101], ["O", 0.6803, 0.3384, 0.6459], ["O", 0.0794, 0.9013, 0.7516], ["Si", 0.882, 0.3448, 0.8812], ["O", 0.8673, 0.1139, 0.7991], ["O", 0.2432, 0.9692, 0.7001], ["O", 0.4822, 0.2583, 0.7219], ["Si", 0.9462, 0.5533, 0.744], ["O", 0.6518, 0.3219, 0.9649], ["O", 0.622, 0.1732, 0.756], ["O", 0.3609, 0.3337, 0.9113], ["O", 0.6767, 0.2177, 0.6973], ["N", 0.7008, 0.6155, 0.9087], ["N", 0.6336, 0.791, 0.9571], ["N", 0.058, 0.6844, 0.7172], ["N", 0.1883, 0.3457, 0.9592], ["O", 0.1698, 0.5932, 0.9203], ["O", 0.2332, 0.5142, 0.838], ["O", 0.8555, 0.7054, 0.6474], ["Si", 0.0254, 0.1912, 0.7836], ["O", 0.4952, 0.2754, 0.7927], ["Si", 0.636, 0.2734, 0.7277], ["O", 0.7128, 0.2473, 0.8757], ["O", 0.1773, 0.8538, 0.6448], ["Si", 0.5061, 0.1832, 0.9507], ["Si", 0.8347, 0.1221, 0.9272], ["O", 0.2325, 0.2273, 0.8589], ["Si", 0.8686, 0.6532, 0.8972], ["N", 0.1668, 0.3336, 0.6485], ["Al", 0.5687, 0.0962, 0.8902], ["Si", 0.5151, 0.5476, 0.6808], ["Si", 0.6462, 0.1889, 0.6622], ["Si", 0.2868, 0.9496, 0.8603], ["O", 0.6923, 0.0204, 0.8402], ["O", 0.877, 0.0865, 0.6985], ["O", 0.7394, 0.8643, 0.6583], ["Si", 0.0742, 0.4337, 0.8244], ["O", 0.9078, 0.7101, 0.8573], ["O", 0.6543, 0.5829, 0.7007], ["O", 0.5449, 0.7487, 0.9014], ["N", 0.9255, 0.531, 0.885], ["O", 0.2977, 0.3035, 0.76], ["O", 0.3406, 0.7194, 0.7294], ["Si", 0.4406, 0.3877, 0.7804], ["Al", 0.6079, 0.6652, 0.8787], ["Si", 0.575, 0.1759, 0.7905], ["O", 0.4912, 0.007, 0.8023], ["O", 0.6023, 0.9355, 0.6985], ["Si", 0.3112, 0.9584, 0.6676], ["O", 0.1725, 0.7784, 0.8642], ["N", 0.9365, 0.2873, 0.912], ["Si", 0.6614, 0.6457, 0.9445], ["O", 0.7209, 0.7791, 0.8508], ["O", 0.1223, 0.1098, 0.9142], ["O", 0.0567, 0.4894, 0.745], ["O", 0.0162, 0.4875, 0.6462], ["O", 0.4747, 0.6688, 0.6875], ["Si", 0.5592, 0.8494, 0.9279], ["O", 0.6591, 0.0273, 0.9169], ["Si", 0.0893, 0.8577, 0.7161], ["O", 0.9948, 0.4757, 0.9651], ["O", 0.406, 0.8483, 0.9282], ["O", 0.0017, 0.9945, 0.6447], ["Si", 0.8059, 0.1749, 0.8255]]}, "definitions": "The barrier for holes is the channel's valence edge less the insulator's, and that for electrons is the insulator's conduction edge less the channel's. By our own rule, the glass's valence edge passes over one filled level for every 20 anions, which in oxides usually puts it 0.2 to 0.7 eV under the highest, and with nitrogen can put it further. Its conduction edge passes over up to as many empty levels that are spread over fewer than ten atoms.", "run_times": ["r²SCAN and HSE06 on the channel's crystal (8 atoms): 8 s on 16 vCPUs (Intel Xeon).", "melt, quench and vibrations of the glass with PET-MAD, 6 runs (119 atoms): 1,418 to 2,712 s each on 4 vCPUs (AMD EPYC, Intel Xeon).", "r²SCAN relaxation of the glass in the DFT code, 6 runs (119 atoms): 96 to 355 s each on 16 vCPUs (AMD EPYC, Intel Xeon).", "levels of the glass in the DFT code, once with HSE06 and twice with dielectric-dependent PBE0, 6 runs (119 atoms): 161 to 348 s each on 16 vCPUs (AMD EPYC, Intel Xeon).", "melt and quench of the insulator on the channel with PET-MAD, 10 runs (290 atoms): 1,422 to 2,674 s each on 16 vCPUs (AMD EPYC).", "r²SCAN relaxation of the stack in the DFT code, 10 runs (386 atoms): 155 to 430 s each on 16 vCPUs (Intel Xeon)."]}